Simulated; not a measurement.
{"formula": "CoRh2Pd", "space_group": "R3m", "property": "plasma frequency and Fermi velocity", "method": {"name": "r²SCAN", "program": "The DFT code and BoltzTraP2 26.3.1", "known_error": "In our tests on 28 metals, its plasma frequencies missed the measured ones by 13% in the median and were mostly too high, most of all in the magnets Fe and FeSn, at 1.7 and 2.6 times the measured."}, "notes": ["BoltzTraP2 interpolated the bands from 564 irreducible k-points. The sums over the Fermi surface are at 300 K, without spin–orbit coupling. The plasma frequency is Drude's, unscreened. All electrons are taken to have one mean free path λ, which isn't calculated. Correlations that make electrons heavier are left out.", "These are the figures of the magnetic order that is given, and can change much with that order.", "The remaining notes are on the crystal's structure and ground state.", "r²SCAN puts the magnetic metals Cr, Fe and Co too low in energy beside many of their compounds, so one that has been made can seem unstable, most of all where that element is among its competing phases.", "r²SCAN can give a metal moments that are too large, or that the real one lacks, and can choose the wrong order."], "caution": "The crystal's structure or ground state is in some doubt; see the notes after the results.", "values": {"plasma_frequency_eV": 5.94, "rms_fermi_velocity_1e5_m_per_s": 4.4, "resistivity_times_mean_free_path_1e-16_ohm_m2": 6.67, "lowest_plasma_frequency_eV": 3.02, "highest_plasma_frequency_eV": 6.96, "resistivity_times_mean_free_path_along_best_axis_1e-16_ohm_m2": 4.9, "resistivity_times_mean_free_path_along_worst_axis_1e-16_ohm_m2": 24.1}, "structure": {"cell": {"a": 2.682, "c": 26.004}, "sites": [["Co", "3a", 0, 0, 0], ["Rh", "3a", 0, 0, 0.2559], ["Rh", "3a", 0, 0, 0.4109], ["Pd", "3a", 0, 0, 0.8335]], "relaxed_in": "r²SCAN", "starting_structure": "a calculated one from the Alexandria database"}, "ground_state": {"method": "r²SCAN", "program": "dft", "energy_above_hull_meV_per_atom": 42, "magnetic_order": "antiferromagnetic", "kind_of_order_is_decided_in_this_method": false}, "notes_on_the_results": {"notes": ["The plasma frequency is 6.96 eV in the ab plane and 3.02 along c, with a root mean square of 5.94. On their own k-mesh, these sums have 0.94 states per eV and atom at the Fermi level.", "The resistivity times λ is 4.90 × 10⁻¹⁶ Ω m² in the ab plane and 24.1 along c, with a harmonic mean of 6.67.", "The remaining notes are on the crystal's structure and ground state.", "The magnetic order is undecided, since the lowest states are too close to rank with confidence."]}, "run_times": {"this_property": ["r²SCAN single point with band energies, 6 runs (8 atoms, 2,700 k-points, spin-polarised): from 30 s (bands at 80 k-points) to 52 s (bands at 320 k-points) on 16 vCPUs (AMD EPYC), summing to 4.1 min.", "BoltzTraP2, band interpolation and Boltzmann transport, 3 runs (8 atoms): from 17 s (30 bands, 80 irreducible k-points) to 26 s (32 bands, 564 irreducible k-points) on 4 vCPUs (AMD EPYC), summing to 61 s.", "Together these used 69 vCPU-minutes."]}}